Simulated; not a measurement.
{"formula": "BaPt2Sb2", "space_group": "C2/m", "property": "band gap", "method": {"name": "HSE06, without phonons or spin–orbit coupling, but for the values that name the coupling", "program": "dft", "known_error": "In our tests HSE06 closed several narrow gaps, of up to 0.3 eV, and an optical one of 0.75 eV. A zero can also be false where the real crystal has a lower symmetry."}, "notes": ["The remaining notes are on the crystal's structure and ground state.", "A crystal with this formula and space group has been made, but this one began from another, predicted structure, and needn't have the same arrangement of atoms."], "structure": {"cell": {"a": 11.905, "b": 4.629, "c": 4.982, "beta": 113.82}, "sites": [["Ba", "2a", 0, 0, 0], ["Pt", "4i", 0.243, 0, 0.824], ["Sb", "4i", 0.3487, 0, 0.4275]], "relaxed_in": "r²SCAN+rVV10", "starting_structure": "a guess, made by putting other elements into another crystal's structure, and relaxing or resizing it with learned potentials"}, "values": {"band_gap_eV": 0.0, "band_gap_with_spin_orbit_eV": 0.0}, "measured": ["Measured on BaPt2Sb2 (CaBe2Ge2 type, P4/nmm): band gap 0 eV (a metal, no gap)."], "ground_state": {"method": "r²SCAN+rVV10", "program": "dft", "energy_above_hull_meV_per_atom": 41, "band_gap_eV": 0.0, "band_gap_with_spin_orbit_eV": 0.0, "magnetic_order": "none"}, "notes_on_the_results": {"notes": ["When HSE06 is made self-consistent with spin–orbit coupling, there is still no gap.", "The remaining notes are on the crystal's structure and ground state.", "The crystal lies 41 meV per atom above another structure of this formula, one from our own calculations in space group C2/m too but with its atoms arranged differently."]}, "run_times": {"this_property": ["HSE06 single point with band energies (5 atoms, 128 k-points, bands at 4 k-points): 25 s on 16 vCPUs (Intel Xeon).", "r²SCAN+SOC single point with band energies (5 atoms, 243 k-points, with a search for the band edges over many further k-points): 17 s on 16 vCPUs (Intel Xeon).", "HSE06+SOC single point with band energies (5 atoms, 128 k-points, bands at 2 k-points): 2.3 min on 16 vCPUs (Intel Xeon).", "r²SCAN single point, 2 runs (5 atoms): 6 s (75 k-points) and 31 s (768 k-points) on 4 vCPUs (Intel Xeon).", "r²SCAN single point with band energies (5 atoms, 384 k-points, bands at 468 k-points): 18 s on 16 vCPUs (Intel Xeon).", "Together these used 55 vCPU-minutes."]}}